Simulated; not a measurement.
{"formula": "La2TiCuAs2O2", "space_group": "P-4m2", "property": "band gap", "method": {"name": "HSE06, without phonons or spin–orbit coupling", "program": "our DFT code", "known_error": "In our tests HSE06 left no gap in two magnets that are measured to have one of about 1 eV or more."}, "notes": ["The calculation keeps the crystal's symmetry, so it could miss a gap that needs orbitals or charges to order, or atoms to pair."], "caution": "The crystal's structure or ground state is in some doubt; see the notes after the results.", "structure": {"cell": {"a": 4.083, "c": 9.092}, "sites": [["La", "2g", 0, 0.5, 0.3664], ["Ti", "1a", 0, 0, 0], ["Cu", "1b", 0.5, 0.5, 0], ["As", "2g", 0, 0.5, 0.8398], ["O", "1c", 0.5, 0.5, 0.5], ["O", "1d", 0, 0, 0.5]], "relaxed_in": "r²SCAN", "starting_structure": "a calculated one from the Open Quantum Materials Database"}, "values": {"band_gap_eV": 0.0, "sizes_of_the_largest_moments_within_atomic_spheres_μB": {"Ti": 0.47}}, "ground_state": {"method": "r²SCAN", "program": "our DFT code", "energy_above_hull_meV_per_atom": 21, "band_gap_eV": 0.0, "magnetic_order": "antiferromagnetic"}, "repeats": [{"of": "relaxation and ground state", "report": ["VASP relaxed La₂TiCuAs₂O₂ again in r²SCAN, from our DFT code's structure but with its own starting spins, with VASP's own PAW files and energies of the elements. Our DFT code's values are in brackets.", "It has space group P-4m2, with a = 4.081 Å (4.083 Å), c = 9.098 Å (9.092 Å), and no atom shifted by more than 0.003 Å within the cell.", "Formation energy: −2.195 eV per atom (−2.184).", "Volume: 18.94 Å³ per atom (18.95).", "Gap in HSE06: 0.00 eV (0.00).", "Gap in r²SCAN: 0.00 eV (0.00).", "Net moment: 0.12 μB per formula unit (0.00).", "Largest site moment: 0.09 μB (0.24).", "Magnetism: undecided, since no order with opposed spins was tried. The results here are for parallel spins, which make it ferromagnetic, with a net moment of 0.12 μB per formula unit (μ₀M = 0.009 T). The moments within atomic spheres, whose radii are about 0.4 of each atom's shortest bond and so grow with it, are Ti 0.09 μB. DFT often gives a metal weak moments that the real one lacks, so these may not be real.", "This is the lowest state found from two collinear starts. On the structure relaxed from parallel spins, rougher runs with fewer k-points give the states these energies in meV per Ti: parallel, 0; no moments, +1.6. With the full k-points, and relaxed only where that promised a gain, the best other state lies 0.3 meV per Ti higher."], "run_times": {"this_calculation": ["The learned potential PET-OMat, finite-difference Hessian to precondition DFT's relaxation, 2 runs (8 atoms): 9 to 12 s each on 4 vCPUs (AMD EPYC)."]}}, {"of": "a hybrid functional", "report": ["VASP repeated HSE06 on the ground state's structure, at the same band edges, and found no gap.", "Moments in HSE06: Ti 0.24 to 0.69 (0.24 before) μB, with a net moment of 0.33 μB per formula unit. This run's coarser k-mesh can itself move a metal's moments by about 0.05 μB."], "run_times": {"this_calculation": ["Our DFT code, HSE06 single point with band energies (16 atoms, 9 k-points, bands at 3 k-points, spin-polarised): 55 s on 16 vCPUs (AMD EPYC)."]}}], "notes_on_the_results": {"notes": ["The remaining notes are on the crystal's structure and ground state.", "DFT often gives a metal weak moments that the real one lacks, so this one's may not be real."]}, "run_times": {"this_property": ["Our DFT code, HSE06 single point with band energies (16 atoms, 60 k-points, bands at 9 k-points, spin-polarised): 2.3 min on 16 vCPUs (AMD EPYC).", "Our DFT code, HSE06 single point with band energies (16 atoms, 60 k-points, bands at 9 k-points, spin-polarised): 2.0 min on 32 vCPUs (AMD EPYC).", "Our DFT code, PBEsol+U single point, 2 runs (16 atoms, 12 k-points, spin-polarised): 16 to 17 s each on 4 vCPUs (AMD EPYC).", "Our DFT code, PBEsol+U search for the lowest filling of the orbitals (16 atoms, 12 k-points, spin-polarised, light settings): 1.7 min on 4 vCPUs (AMD EPYC).", "Together these used 1.8 vCPU-hours."]}}